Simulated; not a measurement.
{"formula": "BaMg2Bi2", "space_group": "P-3m1", "property": "point defect", "of": {"defect": "Er on Ba's site"}, "method": {"name": "r²SCAN+rVV10 supercell at one k-point, searched from several starting structures in PBEsol, corrected for its size, and set against HSE06's band edges, with the 4f electrons of Er held in the core, as many as Er³⁺ has", "program": "VASP 6.6.1, with our DFT code for the band edges and the permittivity, and pydefect 0.10.1 for the correction", "known_error": "This sort of defect wasn't checked systematically, but donors' levels deeper than 0.1 eV were 0.4 eV from measured ones on average, and anion vacancies' 0.6 eV; any level at which the 4f shell of Er gains or loses an electron is missing, and so is any charge that needs one; formation energies were 0.5 eV off for Schottky and Frenkel pairs, nearly all in halides, and a like calculation of neutral oxygen vacancies was 0.8 eV off."}, "notes": ["Charges from +1 to −1 were calculated, in a supercell of 50 atoms whose images lie 11.8 Å apart. There, at one mean-value k-point, away from Γ, VASP relaxed eight defect structures with PBEsol, and then, with r²SCAN+rVV10, the best at each charge that the defect held. A relaxation stops, often at its first step in the second functional, once it is predicted to gain under 4 meV more in the first or 8 meV in the second, and that gain is counted. One that runs out of steps may have up to 50 meV left. The size correction (after Kumagai and Oba) uses a static permittivity of 15.5 to 17.2 by axis.", "The remaining notes are on the crystal's structure and ground state.", "The ground state's two gaps alone don't show whether spin–orbit coupling has inverted the bands.", "Without spin–orbit coupling, the gap in r²SCAN+rVV10 of a compound of Pb, Bi or Po can be far wider than the real one, as it is in PbTe and Bi₂Te₃.", "With spin–orbit coupling a gap in r²SCAN+rVV10 is usually too narrow, unless the bands are inverted, so it needn't be nearer the real one than the gap without."], "caution": "Some of these results are doubtful; see the notes after them.", "values": {"host_band_gap_eV": 1.12, "stable_charges": [1, 0], "transition_levels": [{"charges": "+1/0", "above_valence_band_eV": 1.12, "below_conduction_band_eV": 0.0, "kind": "shallow donor"}], "formation_energy_with_fermi_level_at_valence_band_top_eV": {"+1": -0.1, "0": 1.02}, "formation_energy_with_fermi_level_in_mid_gap_eV": 0.46, "growth_for_these_energies": {"favours_the_defect": "most", "chemical_potentials_from_elements_at_0_K_eV": {"Er": -1.37, "Ba": -2.41}, "in_equilibrium_with": ["elemental Mg", "solid Mg₃Bi₂ from the Materials Project", "solid ErBi from the Materials Project"]}}, "structure": {"cell": {"a": 4.864, "c": 8.247}, "sites": [["Ba", "1a", 0, 0, 0], ["Mg", "2d", "1/3", "2/3", 0.3778], ["Bi", "2d", "1/3", "2/3", 0.7357]], "relaxed_in": "r²SCAN+rVV10", "starting_structure": "a measured one from the Crystallography Open Database"}, "ground_state": {"method": "r²SCAN+rVV10", "program": "our DFT code", "energy_above_hull_meV_per_atom": 0, "magnetic_order": "none"}, "notes_on_the_results": {"notes": ["Aligned by the mean electrostatic potential, HSE06's valence-band top lies 0.15 eV below r²SCAN+rVV10's, and its conduction-band bottom level with r²SCAN+rVV10's, whose gap is 0.97 eV with the supercell's settings. These values leave out spin–orbit coupling, which narrows the ground state's gap by 0.59 eV. Unless it is said below, a deep level stays put while those edges move, so its depth changes by that edge's shift.", "The level (+1/0) is shallow: no deeper state of its electron was found by a search that began in PBEsol, and a hydrogen-like model with a calculated band mass of 0.1 free-electron masses binds it by under 0.01 eV.", "At a charge of +1, it has 6 Bi at 3.34 Å and 6 Mg at 4.19 Å, where Ba had 6 Bi at 3.56 Å and 6 Mg at 4.19 Å.", "The 4f electrons of Er are held in the core, so any band edge, level or trapping that they would bring is left out. At a charge of −1 the extra electrons spread widely from each of the search's usual starting structures that settled in PBEsol, whose conduction band lies too low. So four distorted starting structures were relaxed again at a k-point where that band lies 0.18 eV higher. None gave a settled structure with those electrons localised in the gap. A DX centre isn't ruled out.", "With the Fermi level less than 0.10 eV above the valence-band top its energy is below zero, so it would form until it had pushed the Fermi level back.", "Places off the site weren't searched at a charge of +1, and so small an ion may lie lower at one. Only the nearest neighbours are listed, so longer bonds may be left out."]}, "run_times": {"this_property": ["Our DFT code, r²SCAN single point, 2 runs (5 atoms): 4 s (75 k-points) and 6 s (288 k-points) on 4 vCPUs (AMD EPYC).", "Our DFT code, r²SCAN single point with band energies, 4 runs (5 atoms): from 5 s (75 k-points, bands at 12 k-points) to 8 s (75 k-points, bands at 68 k-points) on 4 vCPUs (AMD EPYC), summing to 26 s.", "Our DFT code, HSE06 single point with band energies (5 atoms, 144 k-points, bands at 2 k-points): 38 s on 16 vCPUs (AMD EPYC).", "Our DFT code, r²SCAN DFPT Γ-point phonons, permittivity and Born charges with their ground state (5 atoms, 196 k-points, 847-point k-mesh for the density and further k-points of its own for the field's response): 57 s on 16 vCPUs (AMD EPYC).", "pydefect, finite-size charge corrections, 7 runs: 1 to 2 s each on 4 vCPUs (Intel Xeon), summing to 13 s.", "Its runs, timed or not, include those on the perfect crystal, and any on an element, but not those behind its hull of competing phases."]}}